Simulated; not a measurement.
{"formula": "PdGeSe4", "space_group": "P2/m", "property": "relaxed structure and formation energy", "method": {"name": "r²SCAN+rVV10", "program": "dft", "known_error": "On layered crystals in our tests, it missed measured formation enthalpies by 0.08 eV per atom and volumes by 1.9% on average. Its competing phases and elements may have used any of our builds. Put on one zero, their energies agreed within 0.13 meV per atom in nine of ten, but about one magnetic run in fifty ended in another state."}, "notes": ["A learned potential took the relaxation's first steps, and DFT finished it. No distortion of lower symmetry was looked for, except any that an order of spins or orbitals brings, so the crystal may be unstable against one.", "The hull is built from a list of measured and predicted phases of these elements, in the same method. Most of those were relaxed by a learned potential and then loosely by DFT, which in a few left the potential's cell as it was.", "In our tests the cohesive energies of 22 transition metals missed by 0.4 eV per atom on average, and a compound carries its elements' errors in proportion.", "A label such as Se1 counts that element's sites, in the structure's order.", "The formation energy is relative to fcc Pd (ferromagnetic in r²SCAN+rVV10, unlike the real metal; the moments lower that metal by about 10 meV per Pd atom), diamond Ge and trigonal Se.", "Our list of phases has no other structure of this formula, so none was compared."], "caution": "Some of these results are doubtful; see the notes after them.", "structure": {"cell": {"a": 6.262, "b": 3.628, "c": 6.294, "beta": 108.81}, "sites": [["Pd", "1a", 0, 0, 0], ["Ge", "1e", 0.5, 0.5, 0], ["Se", "2m", 0.2494, 0, 0.7573], ["Se", "2n", 0.2402, 0.5, 0.232]], "relaxed_in": "r²SCAN+rVV10", "before_relaxation": {"source": "a calculated one from the Alexandria database", "space_group": "P2/m", "cell": {"a": 6.344, "b": 3.674, "c": 6.887, "beta": 107.02}, "sites": [["Pd", "1a", 0, 0, 0], ["Ge", "1e", 0.5, 0.5, 0], ["Se", "2m", 0.2563, 0, 0.7777], ["Se", "2n", 0.2308, 0.5, 0.2101]]}}, "values": {"formation_energy_eV_per_atom": -0.272, "energy_above_hull_meV_per_atom": 40, "cohesive_energy_eV_per_atom": 3.49, "band_gap_eV": 0.0, "states_at_fermi_level_per_eV_per_atom": 0.08, "unenhanced_sommerfeld_coefficient_mJ_per_K2_per_mol_of_atoms": 0.19, "density_g_per_cm3": 6.07, "volume_Å3_per_atom": 22.56, "magnetic_order": "none", "dimensions_of_bonding": 2, "is_polar": false, "nearest_neighbours_Å": {"Pd–Se": 2.5, "Ge–Se": 2.51}, "neighbours": {"Pd": "6 Se (4 at 2.50 and 2 at 2.51 Å) [PdSe₆ octahedron]", "Ge": "6 Se (2 at 2.51 and 4 at 2.56 Å) [GeSe₆ octahedron]", "Se1": "1 Pd at 2.51 Å and 2 Ge at 2.56 Å", "Se2": "2 Pd at 2.50 Å and 1 Ge at 2.51 Å"}, "shortest_distances_of_other_pairs_Å": {"Pd–Ge": 3.62, "Pd–Pd": 3.63, "Ge–Ge": 3.63}, "lowest_mixture_of_other_formulas": [{"formula": "GeSe2", "space_group": "I-42d", "share_of_atoms": 0.5, "formation_energy_eV_per_atom": -0.301, "structure_is_from": "the Materials Project"}, {"formula": "PdSe2", "space_group": "P-3m1", "share_of_atoms": 0.5, "formation_energy_eV_per_atom": -0.323, "structure_is_by_analogy": true}], "energy_above_that_mixture_meV_per_atom": 40}, "notes_on_the_results": {"notes": ["The states at the Fermi level are averaged over about 0.1 eV. Its bands overlap so little that this average may be what gives it most of them, so they and the Sommerfeld coefficient are only rough.", "Through its 6 Se, Pd shares edges with 2 Pd and 4 Ge. Through its 6 Se, Ge shares edges with 4 Pd and 2 Ge.", "The strongest bonds, judged by their lengths, form layers, and the shortest contact between those is Se–Se at 3.70 Å.", "The PdSe₂ in the mixture lies 9 meV per atom below a measured form, which is in space group Pbca (COD 1539273).", "No lower state came from starting with parallel spins.", "It has no gap, as the valence and conduction bands overlap, by at least 0.09 eV.", "Its bands, in r²SCAN+rVV10, touch or overlap only slightly, and that functional can close a real gap."]}, "run_times": {"relaxation_and_ground_state": ["The learned potential PET-MAD, first guess at the structure, which DFT may not use (6 atoms): 11 s on 4 vCPUs (AMD EPYC).", "r²SCAN+rVV10 single point, 4 runs (6 atoms): from 7 s (60 k-points, spin-polarised) to 24 s (240 k-points, spin-polarised, light settings) on 4 vCPUs (AMD EPYC), summing to 64 s.", "r²SCAN+rVV10 relaxation, 3 runs (6 atoms): from 15 s (140 k-points, 9 steps) to 28 s (686 k-points, 6 steps) on 16 vCPUs (AMD EPYC), summing to 66 s.", "r²SCAN+rVV10 single point with band energies, 2 runs (6 atoms, 336 k-points): 14 s (bands at 446 k-points) and 25 s (bands at 1,457 k-points) on 16 vCPUs (AMD EPYC).", "r²SCAN+rVV10 single point with band energies, 2 runs (6 atoms, 336 k-points): 19 s (bands at 38 k-points) and 20 s (bands at 15 k-points) on 4 vCPUs (AMD EPYC).", "Together these used 36 vCPU-minutes."]}}